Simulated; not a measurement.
{"formula": "C2H14CuF8N2O4V2", "space_group": "P-1", "property": "refractive index and optical absorption", "method": {"name": "r²SCAN+U+rVV10 by independent particles, moved to HSE06's gap, without excitons, local fields, phonons or spin–orbit coupling", "program": "dft", "known_error": "We have no test on magnets, and in our tests on 54 other crystals with direct gaps over 1.2 eV, it missed the refractive index measured below the gap by 3% on average."}, "notes": ["The onsets share the error of HSE06's gap. In our tests on 44 magnetic insulators of 3d metals, HSE06 missed the measured gap, mostly an edge of absorption, by 0.7 eV on average, and was usually too wide.", "The remaining notes are on the crystal's structure and ground state.", "r²SCAN binds monovalent Cu in oxides too weakly against divalent Cu and the metal, by about 0.1 eV for each Cu atom in our test against measurement. So it makes Cu₂O unstable against CuO and Cu, though the real one is stable.", "r²SCAN+U+rVV10 can choose the wrong magnetic order, or give one to a crystal that really has none."], "caution": "Some of these results are doubtful; see the notes after them.", "values": {"refractive_index_at_long_wavelengths": 1.58, "electronic_permittivity": 2.48, "refractive_index_at_589_nm": 1.6, "refractive_index_at_589_nm_by_polarisation": {"at 14° from b": 1.52, "at 30° from a": 1.57, "at 12° from c": 1.69}, "birefringence_at_long_wavelengths": 0.166, "birefringence_at_589_nm": 0.178, "abbe_number": 32, "onset_of_direct_absorption_at_1_per_μm_eV": 3.45, "onset_above_band_gap_eV": 0.0, "onset_of_direct_absorption_at_10_per_μm_eV": 3.53, "direct_absorption_at_589_nm_per_μm": 0, "efficiency_of_an_ideal_solar_cell_0.5_μm_thick_by_direct_absorption_percent": 1.1}, "structure": {"cell": {"a": 6.631, "b": 6.742, "c": 7.341, "alpha": 82.57, "beta": 67.08, "gamma": 72.39}, "sites": [["N", "2i", 0.0937, 0.4704, 0.2268], ["H", "2i", 0.0317, 0.4069, 0.7974], ["H", "2i", 0.1222, 0.6508, 0.5216], ["H", "2i", 0.1219, 0.3485, 0.1419], ["H", "2i", 0.1664, 0.2799, 0.4547], ["H", "2i", 0.2441, 0.5117, 0.1815], ["H", "2i", 0.2516, 0.8373, 0.6712], ["H", "2i", 0.3164, 0.6766, 0.8288], ["Cu", "1a", 0, 0, 0], ["V", "2i", 0.4491, 0.85, 0.2026], ["C", "2i", 0.0262, 0.407, 0.4384], ["O", "2i", 0.1878, 0.7825, 0.8082], ["O", "2i", 0.3592, 0.884, 0.4368], ["F", "2i", 0.1557, 0.8816, 0.1819], ["F", "2i", 0.2262, 0.2189, 0.8688], ["F", "2i", 0.4469, 0.1362, 0.1156], ["F", "2i", 0.492, 0.5603, 0.179]], "relaxed_in": "r²SCAN+U+rVV10 (U = 1 eV on V)", "starting_structure": "a measured one from the Crystallography Open Database"}, "ground_state": {"method": "r²SCAN+U+rVV10", "program": "dft", "energy_above_hull_meV_per_atom": 83, "magnetic_order": "ferrimagnetic", "kind_of_order_is_decided_in_this_method": false}, "notes_on_the_results": {"notes": ["Every transition is moved up by 2.53 eV, which makes the least direct gap 3.45 eV, as in HSE06. That is also its band gap.", "The transition across r²SCAN+U+rVV10's least direct gap, at Γ, is forbidden or nearly so: its Kane energy 2|p|²/m is under 0.01 eV. No transition at that point up to 3.0 eV higher has a mean Kane energy of 1 eV. But absorption is strong just above that gap, so the transition across the least direct gap doesn't describe the edge.", "Some polarisation reaches 1 per μm at 3.45 eV, and at 3.61 eV all of them do, a spread of 0.15 eV. The first polarisation lies at 20° from a and the last at 48° from c, 89° apart.", "Up to 10 eV, the mean ε₂, smoothed, has 5 peaks, of which the lowest in energy and the most prominent are 0.89 at 3.6 eV, 0.36 at 6.7 eV, 1.7 at 7.7 eV and 1.8 at 8.5 eV.", "The shift exceeds the gap that it corrects, so the strength of the absorption near the edge is uncertain. Where that absorption is strong, the index is uncertain too, even at long wavelengths. In a magnet one shift for all transitions is crude, and those within an ion's own shell, which colour many such crystals, are missing. Local fields would lower the index and the absorption most for light polarised perpendicular to its chains.", "The remaining notes are on the crystal's structure and ground state.", "The magnetic order is undecided, since the lowest states are too close to rank with confidence.", "The crystal has moments on Cu, which has no U, and in our tests on such compounds the gap in r²SCAN+U+rVV10 was typically a third of HSE06's."]}, "run_times": {"this_property": ["HSE06 single point with band energies (33 atoms, 36 k-points, bands at 7 k-points, spin-polarised): 84 s on 16 vCPUs (AMD EPYC).", "r²SCAN+U+rVV10 single point with independent-particle optics, 2 runs (33 atoms, 140 k-points, spin-polarised): 90 s (1 k-point for the optics, 50 empty bands) and 24 min (85 empty bands) on 16 vCPUs (AMD EPYC).", "Together these used 7.0 vCPU-hours."]}}